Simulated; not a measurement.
{"material": "amorphous Fe₅₆Nb₂₀B₁₃Ga₁₁", "nominal_atomic_percent": {"B": 13.0, "Fe": 56.0, "Ga": 11.0, "Nb": 20.0}, "how_its_cells_were_made": "The learned potential PET-OMat-S 1.0 cooled 4 melts of about 100 atoms (starting temperature 3100 to 3300 K) at 87 to 90 K/ps, with its pressure corrected to DFT's, to 45% of their starting temperature, and then to 300 K in a few ps. VASP, in r²SCAN at one k-point, with collinear spin from a ferromagnetic start, then relaxed each glass's atoms and volume at 0 K. So fast a quench leaves more disorder than a real glass has, and the composition may really crystallise or unmix.", "cell": "Number 3 of 4. One cell's values scatter about the glass's.", "atoms_in_the_cell": {"B": 13, "Fe": 56, "Ga": 11, "Nb": 20}, "structure": {"method": "A learned potential's quench, relaxed in r²SCAN by VASP.", "cubic_cell_side_angstrom": 10.8, "positions_angstrom": {"B": [[1.37, 10.17, 8.28], [6.48, 6.9, 10.45], [5.63, 4.6, 8.51], [2.63, 3.71, 8.84], [4.51, 1.21, 2.74], [5.81, 4.47, 4.22], [6.7, 1.39, 8.18], [8.11, 1.45, 2.61], [4.66, 10.45, 3.52], [2.32, 3.42, 4.46], [5.22, 2.7, 3.47], [5.93, 7.42, 5.57], [2.72, 7.09, 2.42]], "Fe": [[4.09, 4.06, 5.26], [8.87, 3.91, 9.59], [2.7, 5.46, 1.15], [3.92, 7.05, 6.37], [4.96, 4.52, 2.33], [9.33, 0.69, 0.96], [9.06, 5.57, 7.59], [8.18, 10.15, 2.65], [3.32, 7.5, 8.68], [4.45, 9.28, 5.31], [7.06, 9.9, 8.66], [9.2, 5.0, 3.17], [10.41, 2.25, 10.37], [10.48, 5.96, 5.47], [3.37, 1.28, 0.67], [3.0, 9.8, 9.56], [0.97, 3.97, 2.85], [2.08, 5.75, 9.74], [7.0, 5.99, 3.51], [2.95, 7.97, 0.38], [8.77, 9.77, 5.07], [0.73, 7.15, 0.8], [7.33, 3.26, 7.45], [3.68, 5.16, 7.81], [8.09, 7.88, 9.4], [9.41, 7.98, 3.27], [7.32, 5.49, 9.21], [1.27, 8.71, 2.55], [2.65, 0.15, 2.61], [5.33, 8.56, 10.04], [1.03, 8.33, 9.46], [8.4, 0.34, 7.21], [7.27, 3.36, 3.16], [3.11, 0.31, 7.21], [2.38, 7.47, 4.58], [8.51, 2.89, 0.99], [6.57, 2.99, 9.68], [4.61, 6.0, 10.12], [2.89, 5.23, 3.42], [1.8, 3.52, 0.19], [6.18, 2.76, 5.37], [8.11, 1.27, 9.7], [2.03, 5.35, 5.61], [1.23, 1.69, 4.1], [5.95, 0.53, 6.5], [1.34, 10.25, 0.54], [10.09, 6.51, 9.6], [3.19, 2.88, 2.52], [6.4, 0.75, 3.83], [9.85, 2.56, 2.87], [3.7, 8.73, 3.07], [6.92, 9.13, 6.39], [2.14, 8.85, 6.96], [4.71, 6.49, 4.19], [5.97, 5.17, 6.31], [0.15, 8.38, 5.15]], "Ga": [[10.64, 3.49, 5.09], [8.24, 4.36, 5.43], [0.42, 4.22, 8.88], [10.25, 0.05, 9.14], [0.99, 1.7, 1.56], [4.69, 9.42, 7.74], [0.98, 6.69, 7.48], [4.56, 9.93, 1.13], [7.2, 9.95, 0.36], [0.53, 6.38, 3.18], [2.05, 9.98, 4.74]], "Nb": [[5.08, 0.59, 9.64], [5.99, 7.09, 8.0], [10.55, 10.59, 3.23], [4.23, 3.56, 10.49], [1.88, 2.99, 6.76], [8.25, 7.12, 5.51], [3.73, 1.41, 4.94], [1.9, 1.54, 9.17], [8.18, 7.22, 1.23], [6.99, 4.84, 0.86], [6.45, 8.73, 3.63], [0.35, 0.35, 6.41], [9.7, 8.69, 7.53], [9.81, 2.45, 7.6], [8.58, 1.58, 4.99], [10.45, 4.77, 0.81], [4.62, 2.68, 7.6], [9.87, 9.06, 0.5], [6.14, 1.82, 1.28], [5.15, 7.08, 1.6]]}}, "density": {"method": "The volume that VASP's r²SCAN gave after the learned potential's quench.", "known_error": "Against 31 measured amorphous metals it was 3% high on average, and its root-mean-square error in a change was 9%.", "g_per_cm3": 7.77}}